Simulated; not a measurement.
{"formula": "Ti6C4Bi", "space_group": "Cmcm", "property": "electric field gradients and quadrupole couplings", "method": {"name": "r²SCAN", "program": "dft", "known_error": "In our tests on 74 crystals, 83 quadrupole couplings of various elements lay typically 10% from the measured ones, and within 25% four times in five, though small ones can be far off."}, "notes": ["The gradients are for atoms at rest. Vzz is the tensor's principal value of largest size. A coupling is the size of eQVzz/h, for the isotope's tabulated quadrupole moment Q (Stone, IAEA, INDC(NDS)-0833, 2021, and for Bi arXiv:2503.19488). A site's number counts its element's sites in the structure's order. The gradients are calculated with harder PAW data than usual, which can change the gradients at elements other than Bi by about a tenth.", "Spin–orbit coupling is left out, which can move the gradients at and beside Bi. In our tests it moved some heavy elements' by next to nothing, and Bi's in Bi₂Se₃ by over half."], "caution": "Some of these results are doubtful; see the notes after them.", "structure": {"cell": {"a": 3.194, "b": 10.531, "c": 16.689}, "sites": [["Ti", "4a", 0, 0, 0], ["Ti", "4c", 0, 0.1208, 0.25], ["Ti", "8f", 0, 0.2754, 0.5738], ["Ti", "8f", 0, 0.4697, 0.1411], ["C", "8f", 0, 0.0918, 0.1194], ["C", "8f", 0, 0.3607, 0.0393], ["Bi", "4c", 0, 0.8329, 0.25]], "relaxed_in": "r²SCAN", "starting_structure": "a guess, made by putting other elements into a known structure and scaling its cell"}, "values": {"sites": {"Ti1": {"Vzz_1e21_V_per_m2": -3.35, "asymmetry": 0.45, "isotope": "49Ti", "quadrupole_coupling_size_MHz": 20.0, "highest_NQR_line_MHz": 4.2}, "Ti2": {"Vzz_1e21_V_per_m2": 5.63, "asymmetry": 0.55, "isotope": "49Ti", "quadrupole_coupling_size_MHz": 33.6, "highest_NQR_line_MHz": 6.98}, "Ti3": {"Vzz_1e21_V_per_m2": 3.36, "asymmetry": 0.15, "isotope": "49Ti", "quadrupole_coupling_size_MHz": 20.1, "highest_NQR_line_MHz": 4.29}, "Ti4": {"Vzz_1e21_V_per_m2": 4.13, "asymmetry": 0.88, "isotope": "49Ti", "quadrupole_coupling_size_MHz": 24.6, "highest_NQR_line_MHz": 4.85}, "C1": {"Vzz_1e21_V_per_m2": -0.31, "asymmetry": 0.42}, "C2": {"Vzz_1e21_V_per_m2": -1.36, "asymmetry": 0.19}, "Bi": {"Vzz_1e21_V_per_m2": 29.2, "asymmetry": 0.35, "Vzz_axis": "along a", "isotope": "209Bi", "quadrupole_coupling_size_MHz": 298, "highest_NQR_line_MHz": 49.1}}}, "ground_state": {"method": "r²SCAN", "program": "dft", "energy_above_hull_meV_per_atom": 62, "magnetic_order": "none"}, "notes_on_the_results": {"notes": ["By Löwdin's projections, Bi's p orbital along the axis of Vzz holds 1.14 electrons, and the two across it 1.31 each on average. These counts move charge from anions to cations, so they compare only between sites with like neighbours, and to about 0.03 electron. In our tests an imbalance of under 0.2 electron followed the gradient poorly.", "At Ti1, Ti2, Ti3, Ti4, C1 and C2, a coarser mesh of k-points may change the gradient by up to a quarter, or by 0.04 × 10²¹ V/m² where it is small.", "Where the asymmetry is near 1, Vzz's sign and axis say little."]}, "run_times": {"this_property": ["r²SCAN single point with electric field gradients, 2 runs (22 atoms, 800 eV cutoff): 21 s (441 k-points) and 31 s (640 k-points) on 16 vCPUs (AMD EPYC).", "r²SCAN single point (22 atoms, 441 k-points): 38 s on 16 vCPUs (Intel Xeon).", "Together these used 24 vCPU-minutes."]}}